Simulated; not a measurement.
{"material": "I4/mcm Ta₂Si(112) on Cmcm CsCuO(110)", "family": "metals on semiconductors and insulators", "design": {"substrate": "CsCuO", "film": "Ta2Si", "fit": 1}, "method": "One abrupt interface between two stoichiometric slabs in vacuum, at 0 K, with the film strained to the substrate. Indices are on the axes of each space group's standard setting. Each crystal was relaxed beforehand in r²SCAN+rVV10 in VASP. The learned potential PET-MAD ranked its faces and endings, and with D3 chose the arrangement, and but for magnetic metals and some other magnets set the film's thinning and inner displacements and each slab's far face, which DFT holds as they are. r²SCAN+rVV10 in our DFT code (PAW, 480 eV, dipole correction) relaxed up to 6 Å on each side of the interface, and the same atoms of each slab alone, for up to three pairs of endings. The values are those of the pair with the highest work of separation less the cost of its two cuts, which is the potential's less what the bare slabs gain in DFT. Band edges are those of the unstrained bulk crystals in HSE06, plus any spin–orbit shift from r²SCAN in VASP, lined up by the atoms' potentials in each slab's middle, and followed to the interface along any field there.", "check_against_measurements": {"summary": "The barriers were compared with published measurements on 249 pairs, whatever face was measured and with a pair's two barriers related by its measured gap, and were 0.45 eV off for electrons and 0.53 for holes (root mean square), with the largest misses on wide gaps. Their differences between two substrates under one metal beat predicting none, though for electrons only narrowly without the gaps of over 5 eV, but those between two metals on one substrate didn't: they were 0.44 eV off against 0.38, though 70% of those measured at 0.2 eV or more had the right sign. The works were compared with those of 62 pairs, mostly from liquid drops on ceramics or glass and then raised by 28% (the median by which the solid metals' calculated surface energies exceed their liquids' measured surface tensions), and were 0.76 J/m² too high on average, most of all on nitrides, SiC and diamond, and their differences were worse than predicting none (1.04 against 0.54 J/m²). The dipole is unchecked. Where two metals' barriers were calculated to differ by 0.65 eV or more, the measured difference was typically a third of that, so a ranking of metals is the calculation's, and may not hold in real contacts. The 25 electron barriers that were calculated at 0.6 eV or less, with 1.5 eV or more for holes, were 0.5 eV too low on average. About a fifth of the library was added after this comparison: most of its magnets, ordered alloys and semimetals, every crystal of over 24 atoms, and those with Pr, Nd or a noble gas. Eleven electron barriers with those metals, seven of them Cr's, were then 0.77 eV off, or 0.43 without Cr on BN, which was 2.2 eV too low. Three more were stopped unfinished.", "properties": {"electron barrier": {"bar": "missed, with an error in a change of substrate of 0.63 eV, against a bar of 0.40 and 1.31 for predicting no change", "least_change_taken_as_resolved": "0.65 eV"}, "hole barrier": {"bar": "missed, with an error in a change of substrate of 0.80 eV, against a bar of 0.40 and 1.71 for predicting no change", "least_change_taken_as_resolved": "0.8 eV"}}, "failed": {"a barrier's change between two metals on one substrate": "an error of 0.44 eV, against a bar of 0.40 and 0.38 for predicting no change", "work of separation": "an error in a change of 1.04 J/m², against a bar of 0.45 and 0.54 for predicting no change"}}, "known_limit": "Against measurements of liquid metals on crystals with a gap, this method's works of separation did worse than predicting no change. They are those of ideal, clean faces, and can be many times the measured ones, above all on diamond, SiC and nitrides.", "warnings": ["Nothing tests how far the two crystals would react in time, or whether this interface could be grown. Other faces, endings or oxygen contents can give very different values."], "caution": "Some of these results are doubtful; see the notes after them.", "substrate": {"formula": "CsCuO", "space_group": "Cmcm", "lattice_lengths_A": [6.007, 10.218, 4.916], "face": "(110)", "cells_in_the_ending": 1, "outer_planes_before_relaxing": "Cs, O at 1.0 Å, Cu₂ at 1.7 Å, O at 2.3 Å", "on_the_relaxed_bare_face": "each element's outermost atom lies at a depth of 0.0 Å for Cs, 1.0 Å for O and 1.6 Å for Cu", "hse06_gap_eV": 2.19, "r2scan_rvv10_gap_without_spin_orbit_coupling_eV": 1.18, "spin_orbit_coupling_included": true, "bare_ionisation_energy_eV": 2.43, "bare_electron_affinity_eV": 0.25}, "film": {"formula": "Ta2Si", "space_group": "I4/mcm", "lattice_lengths_A": [6.152, 6.152, 5.042], "face": "(112)", "cells_in_the_ending": 1, "outer_planes_before_relaxing": "Ta, Ta₂Si₂ at 0.7 Å, Ta at 1.4 Å, Ta at 2.2 Å", "on_the_relaxed_bare_face": "each element's outermost atom lies at a depth of 0.0 Å for Ta and 0.1 Å for Si", "note": "The lattice lengths are the unstrained crystal's, and the bare levels the strained film's.", "bare_work_function_eV": 4.03}, "fit": "2 cells of Ta₂Si(112) on 3 of CsCuO(110), with [11-1] along [001], in 87.4 Å² and 162 atoms; the film is strained by +2.2% and −2.2% in the plane and +0.1% along its normal", "values": {"electron_barrier_eV": 1.22, "hole_barrier_eV": 0.96, "work_of_separation_J_per_m2": 0.74, "shortest_distance_across_A": 1.94, "interface_dipole_eV": 2.57}, "standard_errors": {}, "definitions": {"electron_barrier_eV": "The substrate's conduction edge less the Fermi level.", "hole_barrier_eV": "The Fermi level less the substrate's valence edge.", "work_of_separation_J_per_m2": "The energy to part the interface into two relaxed slabs, with the film still strained.", "shortest_distance_across_A": "The shortest distance between an atom of the substrate and one of the film.", "interface_dipole_eV": "How far joining raises the film's levels against the substrate's, from where a common vacuum level puts them."}, "search": ["the learned potential PET-MAD, with D3's dispersion, relaxed 30 placings of 3 pairs of endings, and has a work of separation of 0.84 J/m² for this one", "CsCuO ends, before relaxing and in one cell of its face, in Cs, O at 1.0 Å, Cu₂ at 1.7 Å, O at 2.3 Å", "Ta₂Si ends, before relaxing and in one cell of its face, in Ta, Ta₂Si₂ at 0.7 Å, Ta at 1.4 Å, Ta at 2.2 Å"], "other_endings": ["in the same DFT with Ta₂Si ending in Ta, Ta at 0.8 Å, Ta₂Si₂ at 1.5 Å, Ta at 2.2 Å, which ranks 0.04 J/m² behind: electron barrier 1.12 eV, hole barrier 1.07 eV, dipole +2.43 eV and work of separation 0.81 J/m², with a bare work function of 3.79 eV for Ta₂Si and Ta–O nearest across (its joined cell's furthest atom, of O, moved 0.87 Å)", "in the same DFT with Ta₂Si ending in Ta₂Si₂, Ta at 0.7 Å, Ta at 1.5 Å, Ta₂Si₂ at 2.2 Å, which ranks 0.50 J/m² behind: electron barrier 1.53 eV, hole barrier 0.65 eV, dipole +2.36 eV and work of separation 0.36 J/m², with a bare work function of 4.14 eV for Ta₂Si and Si–Cs nearest across (its joined cell's furthest atom, of O, moved 0.31 Å; less sure, for charge in r²SCAN's own bands)"], "bonding": "shortest distance across 1.94 Å (Ta–O, the film's atom first); contacts within 1.17 times their covalent radii and 0.7 Å of both atoms' shortest: Ta–O 1.1 per nm² at 1.94 Å, Ta–Cs 6.9 per nm² at 3.33–4.26 Å, Si–Cs 4.6 per nm² at 3.52–3.95 Å", "structure": {"cell_A": [[4.916, 0.0, 0.0], [0.0, 17.779, 0.0], [0.0, 0.0, 51.84]], "symbols": "Cs O Cu Cu O Cs Cs O Cu Cu O Cs Cs O Cu Cu O Cs Cs O Cu Cu O Cs Cs O Cu Cu O Cs Cs O Cu Cu O Cs Cs O Cu Cu O Cs Cs O Cu Cu O Cs Cs O Cu Cu O Cs Cs O Cu Cu O Cs Cs O Cu Cu O Cs Cs O Cu Cu O Cs Cs O Cu Cu O Cs Cs O Cu Cu O Cs Cs O Cu Cu O Cs Ta Ta Ta Si Si Ta Ta Ta Ta Si Si Ta Ta Ta Ta Si Si Ta Ta Ta Ta Si Si Ta Ta Ta Ta Si Si Ta Ta Ta Ta Si Si Ta Ta Ta Ta Si Si Ta Ta Ta Ta Si Si Ta Ta Ta Ta Si Si Ta Ta Ta Ta Si Si Ta Ta Ta Ta Si Si Ta Ta Ta Ta Si Si Ta", "substrate_atoms": 90, "positions_from_the_learned_potential_A": [[1.23, 3.44, 6.77], [3.68, 5.01, 7.77], [4.91, 0.28, 8.37], [2.45, 0.28, 8.37], [1.22, 1.48, 8.98], [3.68, 3.07, 10.05], [1.23, 0.39, 11.91], [3.69, 2.05, 12.88], [0.0, 3.21, 13.56], [2.46, 3.21, 13.56], [1.23, 4.36, 14.25], [3.69, 0.1, 15.22], [1.23, 3.27, 17.08], [3.69, 4.93, 18.06], [0.0, 0.16, 18.74], [2.46, 0.16, 18.74], [1.23, 1.32, 19.42], [3.69, 2.98, 20.4], [1.23, 0.22, 22.26], [3.69, 1.88, 23.24], [0.0, 3.04, 23.92], [2.46, 3.04, 23.92], [1.23, 4.2, 24.6], [3.69, 5.86, 25.58], [1.0, 2.97, 27.41], [3.5, 4.57, 28.34], [0.01, 0.15, 30.02], [2.48, 0.08, 30.01], [1.27, 0.72, 31.27], [2.66, 3.46, 30.91], [1.23, 9.37, 6.77], [3.68, 10.94, 7.77], [4.91, 6.2, 8.37], [2.45, 6.21, 8.37], [1.22, 7.4, 8.98], [3.68, 9.0, 10.05], [1.23, 6.31, 11.91], [3.69, 7.97, 12.88], [0.0, 9.13, 13.56], [2.46, 9.13, 13.56], [1.23, 10.29, 14.25], [3.69, 6.03, 15.22], [1.23, 9.19, 17.08], [3.69, 10.86, 18.06], [0.0, 6.09, 18.74], [2.46, 6.09, 18.74], [1.23, 7.25, 19.42], [3.69, 8.91, 20.4], [1.23, 6.15, 22.26], [3.69, 7.81, 23.24], [0.0, 8.97, 23.92], [2.46, 8.97, 23.92], [1.23, 10.13, 24.6], [3.69, 11.79, 25.58], [1.38, 9.14, 27.39], [3.94, 10.73, 28.4], [4.73, 5.8, 28.91], [2.28, 5.87, 28.79], [1.04, 7.04, 29.35], [3.59, 8.67, 30.51], [1.23, 15.29, 6.77], [3.68, 16.87, 7.77], [4.91, 12.13, 8.37], [2.45, 12.14, 8.37], [1.22, 13.33, 8.98], [3.68, 14.92, 10.05], [1.23, 12.24, 11.91], [3.69, 13.9, 12.88], [0.0, 15.06, 13.56], [2.46, 15.06, 13.56], [1.23, 16.22, 14.25], [3.69, 11.95, 15.22], [1.23, 15.12, 17.08], [3.69, 16.78, 18.06], [0.0, 12.01, 18.74], [2.46, 12.01, 18.74], [1.23, 13.17, 19.42], [3.69, 14.83, 20.4], [1.23, 12.08, 22.26], [3.69, 13.74, 23.24], [0.0, 14.9, 23.92], [2.46, 14.9, 23.92], [1.23, 16.06, 24.6], [3.69, 17.72, 25.58], [1.32, 15.42, 27.68], [3.72, 17.31, 28.82], [0.27, 11.94, 28.91], [2.72, 11.96, 28.93], [1.49, 13.18, 29.42], [4.07, 14.38, 30.86], [2.28, 5.11, 45.07], [1.18, 10.97, 44.56], [1.19, 8.14, 44.56], [3.61, 11.77, 44.94], [3.61, 7.33, 44.94], [4.76, 5.11, 43.94], [3.49, 9.55, 43.43], [2.27, 6.55, 42.57], [2.27, 3.67, 42.56], [4.69, 7.35, 42.54], [4.7, 11.75, 42.54], [1.12, 9.55, 41.85], [4.66, 5.11, 41.09], [3.48, 10.95, 40.39], [3.48, 8.15, 40.38], [1.01, 11.78, 40.39], [1.01, 7.33, 40.4], [2.25, 5.11, 39.69], [0.98, 9.55, 38.95], [4.69, 6.5, 38.23], [4.69, 3.71, 38.24], [2.23, 7.33, 38.23], [2.23, 11.77, 38.22], [3.5, 9.55, 37.53], [2.14, 5.09, 36.76], [0.97, 10.99, 36.05], [0.98, 8.11, 36.06], [3.46, 11.8, 36.07], [3.47, 7.3, 36.08], [4.69, 5.1, 35.2], [3.4, 9.55, 34.67], [2.09, 6.53, 34.05], [2.1, 3.66, 34.11], [4.58, 7.31, 33.71], [4.55, 11.77, 33.67], [0.96, 9.55, 33.59], [2.28, 14.0, 45.07], [1.18, 2.08, 44.56], [1.19, 17.02, 44.56], [3.61, 2.88, 44.94], [3.61, 16.22, 44.94], [4.76, 14.0, 43.94], [3.49, 0.66, 43.43], [2.27, 15.44, 42.57], [2.27, 12.56, 42.56], [4.69, 16.24, 42.54], [4.7, 2.86, 42.54], [1.12, 0.66, 41.85], [4.66, 14.0, 41.09], [3.48, 2.06, 40.39], [3.48, 17.04, 40.38], [1.01, 2.89, 40.39], [1.01, 16.22, 40.4], [2.25, 14.0, 39.69], [0.98, 0.66, 38.95], [4.69, 15.39, 38.23], [4.68, 12.6, 38.23], [2.23, 16.22, 38.23], [2.23, 2.88, 38.23], [3.5, 0.66, 37.54], [2.13, 14.01, 36.75], [1.0, 2.07, 36.08], [0.98, 17.01, 36.07], [3.48, 2.89, 36.1], [3.46, 16.21, 36.08], [4.67, 14.01, 35.18], [3.32, 0.68, 34.65], [2.06, 15.43, 34.08], [2.06, 12.56, 34.04], [4.55, 16.28, 33.78], [4.6, 2.83, 33.78], [0.96, 0.64, 33.2]], "relaxed_positions_A": [[1.23, 3.44, 6.77], [3.68, 5.01, 7.77], [4.91, 0.28, 8.37], [2.45, 0.28, 8.37], [1.22, 1.48, 8.98], [3.68, 3.07, 10.05], [1.23, 0.39, 11.91], [3.69, 2.05, 12.88], [0.0, 3.21, 13.56], [2.46, 3.21, 13.56], [1.23, 4.36, 14.25], [3.69, 0.1, 15.22], [1.23, 3.27, 17.08], [3.69, 4.93, 18.06], [0.0, 0.16, 18.74], [2.46, 0.16, 18.74], [1.23, 1.32, 19.42], [3.69, 2.98, 20.4], [1.23, 0.22, 22.26], [3.69, 1.88, 23.24], [0.0, 3.04, 23.92], [2.46, 3.04, 23.92], [1.23, 4.2, 24.6], [3.69, 5.86, 25.58], [1.05, 2.98, 27.38], [3.53, 4.57, 28.31], [0.01, 0.14, 30.0], [2.49, 0.09, 30.01], [1.26, 0.73, 31.23], [2.8, 3.51, 30.87], [1.23, 9.37, 6.77], [3.68, 10.94, 7.77], [4.91, 6.2, 8.37], [2.45, 6.21, 8.37], [1.22, 7.4, 8.98], [3.68, 9.0, 10.05], [1.23, 6.31, 11.91], [3.69, 7.97, 12.88], [0.0, 9.13, 13.56], [2.46, 9.13, 13.56], [1.23, 10.29, 14.25], [3.69, 6.03, 15.22], [1.23, 9.19, 17.08], [3.69, 10.86, 18.06], [0.0, 6.09, 18.74], [2.46, 6.09, 18.74], [1.23, 7.25, 19.42], [3.69, 8.91, 20.4], [1.23, 6.15, 22.26], [3.69, 7.81, 23.24], [0.0, 8.97, 23.92], [2.46, 8.97, 23.92], [1.23, 10.13, 24.6], [3.69, 11.79, 25.58], [1.34, 9.15, 27.38], [3.9, 10.76, 28.38], [4.77, 5.8, 28.86], [2.31, 5.86, 28.76], [1.07, 7.04, 29.31], [3.64, 8.71, 30.48], [1.23, 15.29, 6.77], [3.68, 16.87, 7.77], [4.91, 12.13, 8.37], [2.45, 12.14, 8.37], [1.22, 13.33, 8.98], [3.68, 14.92, 10.05], [1.23, 12.24, 11.91], [3.69, 13.9, 12.88], [0.0, 15.06, 13.56], [2.46, 15.06, 13.56], [1.23, 16.22, 14.25], [3.69, 11.95, 15.22], [1.23, 15.12, 17.08], [3.69, 16.78, 18.06], [0.0, 12.01, 18.74], [2.46, 12.01, 18.74], [1.23, 13.17, 19.42], [3.69, 14.83, 20.4], [1.23, 12.08, 22.26], [3.69, 13.74, 23.24], [0.0, 14.9, 23.92], [2.46, 14.9, 23.92], [1.23, 16.06, 24.6], [3.69, 17.72, 25.58], [1.31, 15.4, 27.66], [3.72, 17.27, 28.83], [0.22, 11.98, 28.9], [2.67, 11.98, 28.91], [1.45, 13.21, 29.41], [3.98, 14.42, 30.82], [2.24, 5.09, 45.1], [1.15, 10.95, 44.6], [1.15, 8.12, 44.6], [3.58, 11.75, 44.97], [3.58, 7.31, 44.97], [4.72, 5.09, 43.98], [3.45, 9.53, 43.46], [2.23, 6.53, 42.6], [2.23, 3.65, 42.6], [4.66, 7.34, 42.58], [4.66, 11.73, 42.58], [1.08, 9.53, 41.89], [4.62, 5.09, 41.12], [3.44, 10.93, 40.42], [3.44, 8.13, 40.42], [0.98, 11.76, 40.43], [0.98, 7.31, 40.43], [2.22, 5.09, 39.72], [0.95, 9.53, 38.98], [4.67, 6.51, 38.26], [4.66, 3.65, 38.25], [2.21, 7.3, 38.25], [2.2, 11.76, 38.25], [3.45, 9.53, 37.54], [2.15, 5.06, 36.79], [0.96, 10.99, 36.06], [0.97, 8.07, 36.07], [3.44, 11.79, 36.07], [3.45, 7.27, 36.08], [4.68, 5.08, 35.19], [3.43, 9.52, 34.65], [2.11, 6.53, 34.03], [2.08, 3.65, 34.12], [4.61, 7.3, 33.72], [4.58, 11.75, 33.67], [1.01, 9.53, 33.63], [2.24, 13.98, 45.1], [1.15, 2.06, 44.6], [1.15, 17.01, 44.6], [3.58, 2.86, 44.97], [3.58, 16.2, 44.97], [4.72, 13.98, 43.98], [3.45, 0.64, 43.46], [2.23, 15.42, 42.6], [2.23, 12.54, 42.6], [4.66, 16.22, 42.58], [4.66, 2.84, 42.58], [1.08, 0.64, 41.89], [4.62, 13.98, 41.12], [3.44, 2.04, 40.42], [3.44, 17.02, 40.42], [0.98, 2.87, 40.43], [0.98, 16.2, 40.43], [2.22, 13.98, 39.72], [0.95, 0.64, 38.98], [4.66, 15.41, 38.25], [4.66, 12.55, 38.26], [2.2, 16.2, 38.26], [2.21, 2.86, 38.26], [3.45, 0.64, 37.55], [2.14, 14.0, 36.78], [1.0, 2.08, 36.09], [0.99, 16.97, 36.08], [3.48, 2.86, 36.1], [3.47, 16.19, 36.08], [4.66, 13.97, 35.17], [3.35, 0.64, 34.64], [2.07, 15.42, 34.08], [2.09, 12.54, 34.03], [4.58, 16.26, 33.79], [4.59, 2.8, 33.81], [0.99, 0.63, 33.15]], "largest_force_eV_per_A": 0.066}, "notes_on_the_results": {"warnings": ["The joined cell has rearranged, moving an atom of O in CsCuO by 1.5 Å, and another search could end elsewhere.", "The calculated cell of CsCuO differs in shape from its measured one by over 5%, so the fit and the strains may not be the real crystal's."]}, "run_times": ["structure search with the learned potential PET-MAD and D3 (162 atoms): 276 s on 16 vCPUs (AMD EPYC).", "r²SCAN+rVV10 potentials and edges of a bulk crystal in our DFT code (6 atoms): 5 s on 16 vCPUs (AMD EPYC).", "HSE06 band edges of a bulk crystal in our DFT code (6 atoms): 8 s on 16 vCPUs (AMD EPYC).", "r²SCAN+rVV10 relaxation of a slab in our DFT code, 7 runs (72 to 162 atoms): 79 to 1,392 s each on 16 vCPUs (AMD EPYC).", "r²SCAN+rVV10 single point of a slab in our DFT code, 3 runs (162 atoms): 240 to 534 s each on 60 vCPUs (AMD EPYC, Intel Xeon).", "r²SCAN+rVV10 single point of a slab in our DFT code, 4 runs (72 to 90 atoms): 96 to 173 s each on 16 vCPUs (AMD EPYC)."]}